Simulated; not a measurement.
{"formula": "CsLi2BaBr5", "space_group": "P4/mmm", "property": "electric field gradients and quadrupole couplings", "method": {"name": "r²SCAN+rVV10", "program": "dft", "known_error": "In our tests on 74 crystals, 83 quadrupole couplings of various elements lay typically 10% from the measured ones, and within 25% four times in five, though small ones can be far off."}, "notes": ["The gradients are for atoms at rest. Vzz is the tensor's principal value of largest size. A coupling is the size of eQVzz/h, for the isotope's tabulated quadrupole moment Q (Stone, IAEA, INDC(NDS)-0833, 2021). A site's number counts its element's sites in the structure's order.", "The remaining notes are on the crystal's structure and ground state.", "The gap of a halide in r²SCAN+rVV10 is typically 25 to 35% too narrow, by our tests."], "structure": {"cell": {"a": 5.279, "c": 9.999}, "sites": [["Cs", "1a", 0, 0, 0], ["Li", "2h", 0.5, 0.5, 0.2462], ["Ba", "1b", 0, 0, 0.5], ["Br", "1c", 0.5, 0.5, 0], ["Br", "4i", 0, 0.5, 0.3021]], "relaxed_in": "r²SCAN+rVV10", "starting_structure": "a calculated one from the Alexandria database"}, "values": {"sites": {"Cs": {"Vzz_1e21_V_per_m2": 4.25, "asymmetry": 0.0, "isotope": "133Cs", "quadrupole_coupling_size_MHz": 0.353, "highest_NQR_line_MHz": 0.076}, "Li": {"Vzz_1e21_V_per_m2": 0.011, "asymmetry": 0.0, "isotope": "7Li", "quadrupole_coupling_size_MHz": 0.011, "highest_NQR_line_MHz": 0.006}, "Ba": {"Vzz_1e21_V_per_m2": -1.45, "asymmetry": 0.0, "isotope": "137Ba", "quadrupole_coupling_size_MHz": 8.29, "highest_NQR_line_MHz": 4.14}, "Br1": {"Vzz_1e21_V_per_m2": 6.55, "asymmetry": 0.0, "Vzz_axis": "along c (towards a neighbouring Li)", "isotope": "79Br", "quadrupole_coupling_size_MHz": 48.9, "highest_NQR_line_MHz": 24.4}, "Br2": {"Vzz_1e21_V_per_m2": 3.47, "asymmetry": 0.27, "Vzz_axis": "at right angles to c (towards a neighbouring Li)", "isotope": "79Br", "quadrupole_coupling_size_MHz": 25.9, "highest_NQR_line_MHz": 13.1}}}, "ground_state": {"method": "r²SCAN+rVV10", "program": "dft", "energy_above_hull_meV_per_atom": 8, "magnetic_order": "none"}, "notes_on_the_results": {"notes": ["By Löwdin's projections, Br1's p orbital along the axis of Vzz holds 1.88 electrons, and the two across it 1.86 each on average; Br2's p orbital along the axis of Vzz holds 1.87 electrons, and the two across it 1.84 each on average. These counts move charge from anions to cations, so they compare only between sites with like neighbours, and to about 0.03 electron. In our tests an imbalance of under 0.2 electron followed the gradient poorly."]}, "run_times": {"this_property": ["r²SCAN+rVV10 single point with electric field gradients (9 atoms, 150 k-points): 12 s on 4 vCPUs (Intel Xeon).", "r²SCAN+rVV10 single point (9 atoms, 150 k-points): 18 s on 4 vCPUs (Intel Xeon).", "Together these used 2.0 vCPU-minutes."]}}